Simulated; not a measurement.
{"formula": "La2MgTiO6", "space_group": "P2_1/c", "property": "relaxed structure and ground state", "method": {"name": "r²SCAN", "program": "ABINIT 10.8.3", "in_general": "The crystal is relaxed with density functional theory in ABINIT, a plane-wave PAW code, using r²SCAN, a meta-GGA functional, with spin. DFT starts from a learned potential's guess (PET-MAD or PET-OMat) where that lies near the starting structure, and from the starting structure too where the guess goes far. A few collinear magnetic orders are tried wherever a moment survives, and the relaxation keeps the starting symmetry unless such an order lowers it. All this is at 0 K, for perfectly ordered crystals, without zero-point energy, spin–orbit coupling, a Hubbard U or long-range dispersion forces. ABINIT's PAW files are the JTH set, which was made with PBE.", "caveats": ["With this program's PAW files, the formation energies of some oxides, nitrides and fluorides lay 0.04 to 0.07 eV per atom from another program's in tests."]}, "structure": {"cell": {"a": 5.569, "b": 5.599, "c": 9.642, "beta": 125.2}, "sites": [["La", "4e", 0.2561, 0.0324, 0.7495], ["Mg", "2a", 0, 0, 0], ["Ti", "2d", 0.5, 0, 0.5], ["O", "4e", 0.1804, 0.017, 0.257], ["O", "4e", 0.2629, 0.7085, 0.0399], ["O", "4e", 0.3338, 0.2212, 0.0416]], "relaxed_in": "r²SCAN", "starting_structure": "a measured one from the Crystallography Open Database", "before_relaxation": {"space_group": "P2_1/c", "cell": {"a": 5.547, "b": 5.562, "c": 9.603, "beta": 125.24}, "sites": [["La", "4e", 0.2562, 0.0296, 0.7504], ["Mg", "2a", 0, 0, 0], ["Ti", "2d", 0.5, 0, 0.5], ["O", "4e", 0.1819, 0.0136, 0.2556], ["O", "4e", 0.2623, 0.7013, 0.0328], ["O", "4e", 0.3345, 0.2379, 0.0552]]}}, "values": {"volume_Å3_per_atom": 12.28, "density_g_per_cm3": 6.03, "formation_energy_eV_per_atom": -3.545, "band_gap_eV": 3.67, "least_direct_gap_eV": 3.67, "magnetic_order": "none"}, "measured": ["Measured at an unlisted temperature: a = 5.547 Å, b = 5.562 Å, c = 9.603 Å and β = 125.24° (Lee et al., Journal of Materials Science. Letters 19, 131, 2000; COD 1521493). The relaxed volume is 1.5% larger. In the measured cell, the relaxed fractional coordinates put every atom within 0.16 Å of its measured place."], "notes_on_the_results": {"notes": ["Relaxed La₂MgTiO₆: space group P2_1/c, 20 atoms in the primitive cell, 12.28 Å³ per atom, 6.03 g/cm³", "Neighbours: La has 10 O at 2.41 to 3.19 Å [2 more O at 3.32 to 3.33 Å]. Mg has 6 O (4 at 2.07 and 2 at 2.08 Å) [MgO₆ octahedron]. Ti has 6 O (4 at 1.96 and 2 at 1.97 Å) [TiO₆ octahedron]. O1 has 1 Ti at 1.96 Å, 1 Mg at 2.07 Å and 4 La (2 at 2.41 to 2.57 and 2 at 3.11 to 3.19 Å). O2 has 1 Ti at 1.96 Å, 1 Mg at 2.08 Å and 3 La (1 at 2.45, 1 at 2.67 and 1 at 2.80 Å). O3 has 1 Ti at 1.97 Å, 1 Mg at 2.07 Å and 3 La (1 at 2.45, 1 at 2.67 and 1 at 2.80 Å). The shortest La–Mg distance is 3.27 Å, La–Ti 3.28 Å, La–La 3.90 Å and Mg–Ti 3.94 Å.", "Formation energy: −3.545 eV per atom, from double hcp La (space group P6_3/mmc), hcp Mg (space group P6_3/mmc), ω-Ti (space group P6/mmm, lower in r²SCAN than its usual form) and O₂ molecules.", "Magnetism: no moments survive from a start with parallel spins.", "Band gap (r²SCAN): 3.67 eV, direct, at Γ."]}, "run_times": {"this_calculation": ["ABINIT, r²SCAN single point, 2 runs (20 atoms): 5.5 min (24 k-points, spin-polarised, light settings) and 7.2 min (90 k-points) on 16 vCPUs (AMD EPYC).", "The learned potential PET-OMat, finite-difference Hessian to precondition DFT's relaxation (20 atoms): 9 s on 4 vCPUs (AMD EPYC).", "ABINIT, r²SCAN relaxation (20 atoms, 24 k-points, 2 steps): 4.5 min on 16 vCPUs (AMD EPYC).", "ABINIT, r²SCAN single point with band energies (20 atoms, 36 k-points, bands at 106 k-points): 15 min on 16 vCPUs (AMD EPYC).", "Together these used 8.6 vCPU-hours."]}}